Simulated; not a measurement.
{"material": "amorphous As₂₄Se₃₉Te₃₇", "family": "selector and phase-change alloys", "design": {"base": "Se", "second": "As", "second_percent": 24, "third": "Te", "third_percent": 37, "fourth": null, "fourth_percent": 0}, "nominal_atomic_percent": {"As": 24.0, "Se": 39.0, "Te": 37.0}, "method": "One cell of this glass, which learned potentials quenched from the melt and DFT then relaxed. One cell's values scatter about the glass's. The melts were cooled under a load, which was chosen to bring six trial glasses near their measured densities. So fast a quench leaves more disorder than a real glass has, and the composition may really crystallise or unmix. VASP then calculated the cells in r²SCAN+rVV10 at one k-point, without spin. A cell counts as relaxed if no force is over 0.15 eV/Å. A learned potential proposes how the ions follow a strain or a field, and directions in which it slides are pinned. That can leave one cell's modulus a fifth too high. The moduli are Voigt's averages, an upper bound. Neighbours are counted within 0.4 Å of the sum of their covalent radii but not across four-membered rings, and their means are over the atoms. The mean bond length averages each kind of bond's median. The formation energy is from the elements' crystals and molecules, whose runs had their own cutoff and k-meshes, with no correction. The electrons' responses are plain r²SCAN's. The spectrum is of independent electrons on a finer mesh, with the empty bands raised by HSE06's shift. Tauc's line is fitted where α is 100,000 to 400,000 per cm. The index is at 1550 nm, from that spectrum alone. The index leaves out the defects' absorption, below the Tauc gap or under 0.25 eV in r²SCAN. A nearly gapless cell's index can be a fifth from the others'.", "check_against_measurements": {"summary": "Against measurements on chalcogenide films and glasses, this method's mean error, and its root-mean-square error in a change, were: density 3% low and 4% (32 cases, and 1 with no value); Young's modulus 14% low and 20% (32 cases); index 7% high and 11% (18 cases); dielectric constant κ 4% high and 24% (8 cases, and 2 with no value); Tauc gap 22% low and 29% (27 cases). Over amorphous materials of all sorts, they were 1% high and 2% for 50 bond lengths, and 1% high and 13% for 53 coordination numbers. Between like materials the Tauc gap did no better than predicting no change. There were too few cases to judge dielectric constant κ. No formation energy or thermal conductivity was compared.", "properties": {"density": {"bar": "met", "least_change_taken_as_resolved": "10%"}, "Young's modulus": {"bar": "missed, with an error in a change of 20%, against a bar of 13% and 44% for predicting no change", "least_change_taken_as_resolved": "22%"}, "refractive index": {"bar": "missed, with an error in a change of 11%, against a bar of 3.5% and 22% for predicting no change", "least_change_taken_as_resolved": "13%"}, "mean bond length": {"bar": "missed, with an error in a change of 2.7% among films, against a bar of 2% and 22% for predicting no change", "least_change_taken_as_resolved": "4%"}, "mean coordination number": {"bar": "missed, with an error in a change of 13% (15% among films), against a bar of 10% and 69% for predicting no change", "least_change_taken_as_resolved": "17%"}}, "failed": {"Tauc gap, between like materials": "an error in a change of 29%, against a bar of 9% and 24% for predicting no change"}}, "atoms_in_the_cell": {"As": 24, "Se": 39, "Te": 37}, "density_g_per_cm3": 4.924, "youngs_modulus_gpa": 14.824, "mean_coordination": 2.38, "mean_bond_length_angstrom": 2.573, "formation_energy_ev_per_atom": 0.046, "bulk_modulus_gpa": 12.116, "shear_modulus_gpa": 5.719, "failures": [], "structure_from_the_learned_potential": {"cubic_cell_side_angstrom": 14.718, "positions_angstrom": {"As": [[8.057, 4.304, 0.188], [6.231, 10.735, 14.134], [0.416, 13.538, 1.909], [3.155, 8.174, 6.13], [3.26, 10.079, 1.771], [1.177, 13.718, 10.312], [5.006, 10.302, 3.777], [3.686, 2.948, 0.343], [0.727, 2.235, 9.409], [5.01, 2.007, 4.746], [1.686, 11.766, 13.647], [7.91, 12.039, 4.806], [7.324, 11.055, 10.614], [6.644, 9.703, 7.314], [9.809, 2.89, 2.583], [13.896, 1.132, 6.448], [3.545, 8.451, 13.062], [11.316, 0.19, 4.392], [0.317, 10.723, 8.823], [7.384, 2.724, 7.275], [5.37, 4.811, 9.209], [2.575, 6.017, 2.172], [11.361, 6.635, 2.383], [0.52, 2.184, 2.257]], "Se": [[14.638, 3.217, 7.3], [2.941, 2.278, 5.976], [1.563, 9.413, 14.203], [5.655, 4.461, 6.828], [10.072, 1.456, 0.592], [4.967, 4.462, 12.25], [9.653, 11.402, 9.984], [8.651, 10.127, 6.046], [9.112, 1.07, 3.951], [10.991, 5.647, 11.114], [5.125, 8.918, 0.795], [1.986, 0.553, 11.872], [12.383, 2.358, 5.013], [14.187, 3.77, 10.783], [7.973, 9.291, 13.326], [3.495, 3.79, 2.573], [7.898, 8.15, 8.733], [6.445, 11.849, 8.539], [2.675, 13.619, 8.432], [14.305, 12.133, 0.133], [1.484, 9.159, 4.713], [6.944, 2.297, 9.573], [7.025, 11.02, 2.787], [14.037, 0.275, 9.443], [10.929, 6.586, 14.679], [7.095, 13.007, 12.038], [6.328, 0.741, 6.323], [7.068, 2.581, 13.569], [6.446, 6.057, 0.407], [7.49, 3.584, 2.468], [2.295, 5.979, 5.864], [10.765, 13.936, 6.548], [9.151, 7.268, 3.179], [4.729, 11.588, 5.689], [4.602, 10.469, 12.317], [13.522, 0.595, 1.627], [1.822, 5.832, 14.636], [3.002, 4.545, 9.041], [1.636, 1.656, 0.204]], "Te": [[1.782, 11.736, 5.137], [14.141, 7.207, 11.694], [10.086, 6.331, 7.021], [2.517, 4.769, 11.596], [5.473, 1.045, 0.87], [12.254, 4.597, 9.175], [13.45, 4.157, 1.862], [12.497, 9.377, 12.177], [13.78, 6.247, 14.469], [1.408, 0.421, 5.0], [9.216, 3.919, 11.964], [13.978, 12.51, 4.076], [14.217, 11.381, 11.313], [12.439, 6.558, 5.547], [11.868, 9.384, 8.282], [9.804, 12.256, 0.992], [8.722, 5.321, 4.752], [12.244, 9.317, 5.372], [2.909, 10.544, 9.265], [2.55, 8.021, 10.514], [4.624, 14.271, 11.815], [5.396, 7.599, 9.519], [0.481, 5.604, 3.853], [5.292, 7.831, 4.535], [10.139, 9.398, 0.513], [9.481, 0.511, 10.298], [10.344, 12.001, 3.674], [11.276, 2.919, 13.643], [4.386, 14.67, 3.234], [10.809, 1.398, 8.066], [12.498, 9.023, 2.28], [14.326, 8.23, 8.639], [3.584, 12.47, 0.788], [6.317, 6.718, 12.608], [10.42, 11.832, 12.36], [4.795, 0.395, 9.188], [11.458, 14.402, 12.089]]}}, "structure_relaxed_by_dft": {"cubic_cell_side_angstrom": 14.793, "positions_angstrom": {"As": [[8.232, 4.448, 0.081], [6.334, 11.254, 13.95], [0.428, 13.637, 1.959], [2.857, 8.183, 5.842], [2.852, 10.308, 1.448], [0.625, 13.695, 10.265], [4.789, 10.859, 3.758], [4.076, 2.93, 0.473], [0.7, 2.136, 9.561], [5.48, 1.876, 4.818], [1.468, 12.107, 13.562], [7.973, 12.256, 4.483], [7.228, 10.896, 10.577], [6.218, 10.504, 7.135], [10.257, 2.896, 2.389], [14.393, 1.102, 6.411], [3.879, 8.445, 13.412], [11.543, 0.13, 4.502], [0.212, 10.618, 8.964], [7.388, 2.591, 7.679], [5.451, 4.696, 9.428], [2.757, 5.907, 2.657], [11.052, 6.724, 2.505], [1.026, 2.275, 2.43]], "Se": [[0.269, 3.179, 7.358], [3.34, 2.226, 5.984], [1.532, 9.72, 14.212], [5.641, 4.192, 6.983], [10.351, 1.493, 0.372], [4.954, 4.564, 12.332], [9.618, 11.143, 10.012], [8.399, 10.472, 6.014], [9.457, 1.164, 3.844], [11.147, 5.665, 10.974], [4.75, 8.9, 0.853], [1.63, 0.253, 12.034], [12.569, 2.211, 5.319], [14.431, 3.844, 10.86], [7.983, 9.395, 13.495], [3.909, 3.755, 2.752], [7.379, 8.318, 9.216], [6.359, 12.265, 8.801], [2.078, 13.703, 8.365], [14.226, 12.585, 0.032], [1.117, 8.878, 4.291], [6.407, 2.16, 9.876], [6.896, 11.158, 2.623], [13.722, 0.481, 9.663], [10.354, 7.019, 0.153], [7.031, 12.846, 12.245], [6.738, 0.614, 6.449], [7.288, 2.685, 13.562], [6.434, 6.044, 0.537], [7.954, 3.676, 2.378], [2.677, 5.843, 5.497], [10.756, 13.856, 6.527], [8.995, 7.308, 3.732], [5.052, 12.183, 5.791], [4.731, 10.427, 12.342], [13.895, 0.879, 1.912], [2.347, 5.812, 0.082], [3.126, 4.32, 9.188], [2.143, 1.461, 0.496]], "Te": [[1.372, 11.32, 5.169], [14.623, 7.189, 11.911], [10.312, 6.008, 7.228], [2.472, 4.722, 11.695], [5.932, 1.087, 0.895], [12.477, 4.5, 9.135], [13.618, 4.662, 1.348], [12.598, 9.037, 12.338], [0.011, 6.857, 0.128], [1.752, 0.665, 4.652], [9.28, 4.055, 11.835], [13.989, 12.504, 4.059], [14.115, 11.217, 11.464], [12.506, 6.573, 5.643], [12.03, 9.098, 8.654], [9.871, 12.465, 0.731], [8.919, 5.093, 4.945], [12.238, 9.311, 5.79], [2.842, 10.849, 9.209], [3.087, 8.154, 10.154], [4.104, 14.285, 11.751], [5.167, 7.446, 8.427], [0.361, 5.446, 3.682], [5.18, 8.398, 4.535], [9.606, 9.419, 0.859], [9.345, 0.218, 10.345], [10.386, 11.964, 3.367], [11.392, 2.977, 13.39], [4.764, 14.704, 3.204], [10.628, 1.143, 8.119], [12.304, 9.028, 2.45], [14.621, 8.038, 8.921], [3.507, 12.699, 0.537], [6.25, 6.826, 12.909], [10.433, 11.532, 12.37], [4.319, 0.502, 9.197], [11.229, 14.248, 12.183]]}}, "run_times": ["melt and quench on a learned NEP in LAMMPS, and an anneal on PET-MAD-S 1.6, 6 runs (100 atoms): 795 to 1,303 s each on 4 vCPUs (AMD EPYC).", "r²SCAN+rVV10 relaxation in VASP, 6 runs (100 atoms): 1,507 to 2,677 s each on 16 vCPUs (AMD EPYC, Intel Xeon).", "r²SCAN response to a field in VASP, 4 runs (100 atoms): 2,767 to 6,241 s each on 16 vCPUs (AMD EPYC, Intel Xeon).", "r²SCAN+rVV10 elastic constants in VASP, 5 runs (100 atoms): 811 to 1,173 s each on 16 vCPUs (AMD EPYC).", "HSE06 levels in VASP, 4 runs (100 atoms): 128 to 252 s each on 16 vCPUs (AMD EPYC).", "r²SCAN optical spectrum in VASP, 4 runs (100 atoms): 564 to 1,049 s each on 16 vCPUs (AMD EPYC).", "r²SCAN+rVV10 force constants in VASP, 3 runs (100 atoms): 536 to 718 s each on 16 vCPUs (AMD EPYC, Intel Xeon).", "r²SCAN+rVV10 elastic constants in VASP, with no result: 1,368 s on 16 vCPUs (AMD EPYC)."]}